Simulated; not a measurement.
{"material": "amorphous SiO₂/largely crystalline HfO₂ with an oxide layer of 75% Sn and 25% Tm", "family": "dipole layers between amorphous silica and largely crystalline hafnia", "design": {"dopant": "Sn", "codopant": "Tm", "share": 25}, "added_cations_1e14_per_cm2": {"Sn": 5.44, "Tm": 1.81}, "method": "Learned potentials made this structure. NEP89 quenched the two films, and PET-MAD relaxed them, and then, with every mass set to 25 u, melted the middle of the stack at 5000 K, held it at 3200 K for 4.5 ps, cooled it to 1400 K in 9 ps and then to 100 K, and relaxed it. r²SCAN in our DFT code at 500 eV (PAW, Γ point, dipole correction) then relaxed it for up to 12 steps, towards 0.12 eV/Å. Atoms tagged 0 stayed where the potentials put them, and those tagged 2 moved as one body. The undoped stacks' and crystalline oxides' values were calculated beforehand in our DFT code, with the same PAW files. A threshold shift is the vacuum step of a blank, which is the same stack with a layer of HfO₂, less this stack's. The learned potential is poor for open 4f shells, so it melted Lu in place of Tm, and only the DFT relaxation tells the two apart. There Tm is trivalent, with its 4f electrons held in the core, so their levels are left out of the gap.", "check_against_measurements": "This method missed its check: for six elements, differences between mean shifts were 0.32 V off, where 0.25 was allowed and predicting no change gives 0.44. That supports a large change's direction, and not its size. The other quantities are unchecked. No measured shift was compared for Sn. No measured shift was compared for Tm.", "limits": "There is no silicon channel, gate metal or fixed charge, and the layer was put at the interface by hand. The potentials have no explicit long-range electrostatics. PET-MAD's energies favour large dipoles more than r²SCAN's do, so it probably exaggerates differences between layers. The slab's free faces can set its gap. The melt's height is fixed by an assumed volume for each oxide, which the added thickness mostly repeats.", "note": "This is one small glass. Its step scatters from glass to glass by 0.6 to 1.2 V, depending on the layer, so only the mean of many is a prediction. A state's shares are as our DFT code divides it among the atoms, and another division would give other shares.", "caution": "Some of these results are doubtful; see the notes after them.", "zero_of_the_shifts": "The blank only adds HfO₂ to HfO₂, which should shift nothing, yet its vacuum step lies 0.26 ± 0.05 V from that of the stack with no layer, for an unknown cause. So the zero of these shifts is unsure by about that much, and those from the blank were mostly more negative than the measured ones. This layer's mean shift is negative from the blank and positive from the stack with no layer, so the calculation doesn't show which way it moves a threshold.", "threshold_shift_of_all_cells_V": {"mean": -0.07, "standard_error": 0.075, "cells": 117, "mean_from_the_stack_with_no_layer": 0.19}, "r2SCAN": {"vacuum_step_hafnia_less_silica_eV": -2.158, "slab_gap_eV": 3.11, "highest_filled_state_shares": {"Si": 0.01, "O": 0.96, "Hf": 0.01, "Sn": 0.02, "Tm": 0.0}, "lowest_empty_state_shares": {"Si": 0.02, "O": 0.55, "Hf": 0.14, "Sn": 0.28, "Tm": 0.01}, "threshold_shift_V": 0.246, "largest_force_left_eV_per_angstrom": 0.104, "dopants": {"Sn": {"effective_coordination_number": 4.9, "oxygen_bond_angstrom": 2.025, "share_of_its_oxygens_on_Si": 0.52, "share_of_its_oxygens_on_Hf": 0.56}, "Tm": {"effective_coordination_number": 5.92, "oxygen_bond_angstrom": 2.212, "share_of_its_oxygens_on_Si": 0.0, "share_of_its_oxygens_on_Hf": 1.0}}, "Si_O_Si_bridges": 40, "oxygens_on_one_Si": 16, "O_O_bonds": 0}, "structure_from_the_learned_potentials": {"cell_angstrom": [10.5, 10.5, 29.0], "elements": "Si Si O O O O Si Si O Si Si Si O O Si O O O O O Si Si Si O Si Si O O Si Si O Si O O O O O Si Si O O O O O O O O O O O Si O Si O O O Si O O O Si O O O O O O O O Si Si O O O O O O O O Hf Hf O Hf Hf O O Hf O O Hf Hf O O O Hf O O O O O O O Hf O O Hf Hf Hf Hf O O Hf Hf O O O Hf Hf O O O O O O Hf O O Hf Hf O O O O Hf O O Hf O O O Hf O Hf O O O Sn O O O O Sn O O O Sn O O O Sn Sn Tm Tm O O Sn O", "tags": "01010001011101111101010101100000111011110001101110110101101000011001101012222211222222211221121212121111111222211221222111212212121221111122111111111111111111111111111", "positions_angstrom": [[0.085, 1.847, 6.134], [1.119, 8.186, 9.196], [5.733, 1.923, 8.796], [3.399, 4.803, 11.824], [9.48, 2.924, 5.503], [9.494, 8.159, 6.074], [8.336, 3.964, 6.13], [9.754, 9.004, 14.773], [6.788, 7.422, 5.844], [3.152, 3.336, 11.181], [6.822, 2.121, 9.951], [4.919, 0.839, 11.971], [6.843, 3.628, 5.555], [5.133, 0.494, 13.505], [4.352, 6.026, 12.296], [4.626, 5.859, 13.898], [3.654, 7.482, 12.013], [9.59, 9.38, 13.199], [8.656, 5.58, 6.025], [5.732, 5.941, 11.446], [0.212, 9.227, 6.425], [0.096, 3.511, 11.289], [4.4, 2.756, 8.401], [9.67, 2.472, 12.143], [8.275, 7.118, 6.506], [8.779, 7.176, 9.64], [1.935, 8.876, 10.465], [4.267, 8.167, 5.063], [3.259, 9.254, 5.813], [3.869, 7.798, 8.181], [1.657, 8.867, 5.702], [5.261, 3.991, 5.816], [5.772, 5.825, 19.544], [8.108, 5.866, 10.309], [6.128, 0.209, 16.123], [4.216, 2.88, 5.191], [8.858, 6.94, 12.998], [8.389, 4.266, 15.797], [7.022, 4.999, 11.146], [3.587, 3.381, 9.621], [1.594, 2.156, 5.585], [10.28, 0.24, 5.938], [2.362, 7.375, 8.609], [4.509, 8.125, 9.628], [10.374, 10.096, 15.797], [8.092, 7.309, 8.126], [8.291, 1.715, 9.388], [4.035, 2.194, 11.889], [6.688, 3.708, 10.237], [3.715, 9.208, 7.383], [4.39, 5.442, 15.423], [8.581, 8.396, 10.719], [5.203, 6.975, 5.742], [7.452, 4.379, 12.561], [8.313, 3.641, 7.71], [7.058, 8.976, 12.709], [8.514, 8.41, 12.355], [0.012, 2.103, 7.736], [10.41, 7.144, 9.51], [4.516, 6.73, 7.182], [3.172, 1.799, 5.862], [5.078, 5.465, 5.116], [3.427, 1.845, 7.473], [1.606, 2.922, 11.284], [10.054, 3.594, 9.756], [3.462, 0.288, 5.306], [4.916, 3.97, 7.428], [8.96, 2.967, 16.631], [6.385, 1.24, 11.262], [9.313, 2.744, 8.604], [3.546, 8.652, 10.865], [0.502, 9.185, 8.043], [8.12, 0.954, 18.149], [4.365, 4.283, 22.125], [1.888, 2.528, 23.882], [4.698, 6.033, 23.936], [9.947, 2.526, 23.937], [1.889, 6.03, 23.883], [7.041, 3.57, 15.195], [9.572, 6.16, 18.322], [3.255, 9.53, 22.409], [7.137, 9.532, 23.881], [5.842, 7.779, 23.511], [0.591, 4.275, 23.512], [4.365, 0.781, 22.125], [1.837, 7.781, 21.924], [0.59, 7.777, 23.511], [3.198, 6.316, 16.258], [0.436, 9.581, 20.036], [0.593, 0.776, 23.512], [8.506, 9.529, 22.409], [8.25, 2.412, 20.257], [6.339, 3.244, 17.876], [9.617, 0.778, 22.124], [1.866, 4.185, 16.216], [7.088, 7.776, 21.924], [2.552, 9.33, 16.237], [1.888, 9.528, 23.882], [0.792, 3.636, 18.038], [7.139, 6.032, 23.884], [3.839, 3.952, 15.662], [2.867, 0.743, 18.17], [6.967, 4.142, 19.761], [8.25, 6.252, 20.26], [3.035, 6.061, 20.219], [1.51, 7.838, 19.863], [1.723, 4.23, 19.774], [3.254, 6.032, 22.41], [5.84, 0.779, 23.512], [4.697, 9.529, 23.936], [7.135, 2.528, 23.881], [4.267, 9.576, 18.618], [9.615, 2.544, 18.617], [9.948, 6.027, 23.934], [1.837, 4.28, 21.926], [8.155, 9.509, 20.161], [8.504, 2.526, 22.41], [8.505, 6.027, 22.409], [4.695, 2.533, 23.937], [8.085, 7.722, 18.088], [2.96, 2.532, 20.23], [8.329, 5.758, 16.449], [9.615, 4.275, 22.125], [5.706, 2.571, 20.219], [3.255, 2.532, 22.409], [7.087, 0.779, 21.925], [0.268, 8.018, 18.046], [5.84, 4.281, 23.513], [7.071, 1.849, 16.509], [7.085, 4.281, 21.926], [3.193, 4.4, 18.23], [1.838, 0.782, 21.924], [9.616, 7.778, 22.122], [6.861, 7.761, 19.822], [5.635, 9.462, 20.122], [0.501, 6.006, 19.78], [6.799, 0.798, 19.866], [0.624, 5.841, 16.935], [4.366, 7.781, 22.123], [9.947, 9.527, 23.936], [1.574, 0.81, 19.858], [0.295, 0.836, 18.121], [4.163, 6.205, 18.362], [5.414, 0.709, 18.385], [1.636, 2.271, 15.726], [5.687, 8.158, 15.125], [1.592, 7.574, 16.442], [5.551, 5.765, 16.559], [9.346, 4.296, 14.472], [2.875, 7.818, 18.339], [0.435, 2.501, 20.198], [6.896, 7.357, 16.391], [0.296, 7.684, 14.822], [0.117, 5.016, 11.857], [5.483, 7.941, 18.095], [8.201, 2.79, 13.397], [8.299, 8.689, 15.464], [4.14, 10.099, 11.261], [8.73, 4.379, 18.728], [6.481, 9.857, 14.378], [10.394, 5.843, 13.605], [4.351, 2.531, 18.539], [9.418, 9.641, 18.396], [2.985, 9.569, 20.236], [1.462, 5.116, 14.506], [1.547, 0.521, 16.478], [7.824, 1.19, 14.474]]}, "structure_after_r2SCAN": {"cell_angstrom": [10.5, 10.5, 29.0], "elements": "Si Si O O O O Si Si O Si Si Si O O Si O O O O O Si Si Si O Si Si O O Si Si O Si O O O O O Si Si O O O O O O O O O O O Si O Si O O O Si O O O Si O O O O O O O O Si Si O O O O O O O O Hf Hf O Hf Hf O O Hf O O Hf Hf O O O Hf O O O O O O O Hf O O Hf Hf Hf Hf O O Hf Hf O O O Hf Hf O O O O O O Hf O O Hf Hf O O O O Hf O O Hf O O O Hf O Hf O O O Sn O O O O Sn O O O Sn O O O Sn Sn Tm Tm O O Sn O", "tags": "01010001011101111101010101100000111011110001101110110101101000011001101012222211222222211221121212121111111222211221222111212212121221111122111111111111111111111111111", "positions_angstrom": [[0.085, 1.847, 6.134], [1.134, 8.209, 9.192], [5.733, 1.923, 8.796], [3.401, 4.882, 11.812], [9.48, 2.924, 5.503], [9.494, 8.159, 6.074], [8.336, 3.964, 6.13], [9.849, 9.266, 14.648], [6.788, 7.422, 5.844], [3.148, 3.414, 11.172], [6.828, 2.169, 9.937], [4.902, 0.934, 11.965], [6.843, 3.628, 5.555], [5.126, 0.606, 13.507], [4.369, 6.114, 12.22], [4.741, 5.977, 13.804], [3.656, 7.567, 11.993], [9.676, 9.614, 13.068], [8.656, 5.58, 6.025], [5.689, 6.019, 11.292], [0.212, 9.227, 6.425], [0.101, 3.637, 11.242], [4.4, 2.756, 8.401], [9.671, 2.64, 12.142], [8.275, 7.118, 6.506], [8.8, 7.245, 9.62], [1.946, 8.93, 10.443], [4.267, 8.167, 5.063], [3.259, 9.254, 5.813], [3.869, 7.798, 8.181], [1.657, 8.867, 5.702], [5.261, 3.991, 5.816], [5.976, 6.181, 19.417], [8.132, 5.963, 10.332], [6.274, 0.324, 16.095], [4.216, 2.88, 5.191], [8.931, 7.169, 12.916], [8.434, 4.522, 15.724], [6.997, 5.09, 11.069], [3.612, 3.413, 9.623], [1.594, 2.156, 5.585], [10.28, 0.24, 5.938], [2.362, 7.375, 8.609], [4.508, 8.183, 9.616], [10.433, 10.373, 15.695], [8.092, 7.309, 8.126], [8.3, 1.726, 9.408], [3.994, 2.269, 11.917], [6.742, 3.766, 10.186], [3.715, 9.208, 7.383], [4.506, 5.671, 15.35], [8.612, 8.534, 10.623], [5.203, 6.975, 5.742], [7.357, 4.537, 12.534], [8.313, 3.641, 7.71], [7.146, 9.221, 12.61], [8.587, 8.63, 12.251], [0.012, 2.103, 7.736], [10.43, 7.173, 9.533], [4.516, 6.73, 7.182], [3.172, 1.799, 5.862], [5.078, 5.465, 5.116], [3.427, 1.845, 7.473], [1.598, 3.027, 11.261], [10.042, 3.649, 9.723], [3.462, 0.288, 5.306], [4.916, 3.97, 7.428], [9.05, 3.244, 16.547], [6.366, 1.355, 11.28], [9.313, 2.744, 8.604], [3.556, 8.734, 10.841], [0.502, 9.185, 8.043], [8.28, 1.25, 18.036], [4.567, 4.644, 21.98], [2.091, 2.889, 23.737], [4.9, 6.394, 23.791], [10.15, 2.886, 23.792], [2.091, 6.391, 23.738], [7.096, 3.783, 15.146], [9.706, 6.486, 18.225], [3.457, 9.89, 22.264], [7.34, 9.892, 23.736], [6.045, 8.14, 23.366], [0.793, 4.636, 23.367], [4.567, 1.142, 21.98], [2.039, 8.141, 21.779], [0.792, 8.137, 23.366], [3.311, 6.596, 16.119], [0.638, 9.92, 19.892], [0.796, 1.137, 23.367], [8.708, 9.89, 22.264], [8.415, 2.734, 20.122], [6.512, 3.58, 17.778], [9.82, 1.138, 21.979], [1.94, 4.467, 16.075], [7.29, 8.137, 21.779], [2.608, 9.621, 16.044], [2.091, 9.889, 23.737], [0.966, 3.918, 17.906], [7.341, 6.392, 23.739], [3.936, 4.19, 15.659], [3.033, 1.071, 17.965], [7.108, 4.444, 19.611], [8.496, 6.674, 20.108], [3.236, 6.461, 20.098], [1.715, 8.176, 19.715], [1.866, 4.562, 19.644], [3.456, 6.393, 22.265], [6.042, 1.14, 23.367], [4.899, 9.89, 23.791], [7.337, 2.889, 23.736], [4.463, 9.938, 18.422], [9.774, 2.856, 18.491], [10.15, 6.388, 23.789], [2.04, 4.64, 21.781], [8.342, 9.862, 20.037], [8.706, 2.887, 22.265], [8.707, 6.388, 22.264], [4.897, 2.893, 23.792], [8.248, 8.063, 17.944], [3.138, 2.859, 20.084], [8.398, 6.012, 16.388], [9.817, 4.636, 21.98], [5.855, 2.913, 20.105], [3.457, 2.892, 22.264], [7.289, 1.139, 21.78], [0.453, 8.32, 17.925], [6.042, 4.641, 23.368], [7.159, 2.039, 16.449], [7.287, 4.641, 21.781], [3.327, 4.775, 18.155], [2.04, 1.142, 21.779], [9.818, 8.139, 21.977], [7.048, 8.112, 19.685], [5.818, 9.821, 19.938], [0.705, 6.334, 19.638], [6.965, 1.139, 19.741], [0.741, 6.13, 16.813], [4.568, 8.142, 21.978], [10.15, 9.887, 23.791], [1.768, 1.144, 19.707], [0.463, 1.158, 17.985], [4.326, 6.552, 18.252], [5.602, 1.11, 18.228], [1.663, 2.564, 15.548], [5.788, 8.321, 14.988], [1.706, 7.853, 16.287], [5.658, 6.026, 16.483], [9.366, 4.574, 14.385], [3.064, 8.18, 18.174], [0.605, 2.825, 20.074], [7.018, 7.623, 16.285], [0.386, 7.953, 14.713], [0.138, 5.157, 11.77], [5.661, 8.271, 17.943], [8.204, 3.013, 13.356], [8.387, 8.925, 15.308], [4.147, 10.181, 11.251], [8.927, 4.698, 18.661], [6.567, 10.045, 14.3], [10.445, 6.054, 13.477], [4.48, 2.904, 18.377], [9.601, 9.953, 18.26], [3.197, 9.94, 20.07], [1.539, 5.397, 14.374], [1.642, 0.816, 16.306], [7.851, 1.411, 14.443]]}, "notes_on_the_results": {"known_limit": "Where our DFT code holds a lanthanide's 4f shell in the core, it uses pslibrary's PAW files with an added f projector. That projector was set by agreement with VASP, so a repeat in VASP isn't wholly independent. "}, "run_times": ["melt and quench of 2 cells with the learned potential PET-MAD, 64 runs (167 atoms): 2,134 to 5,450 s each on 4 vCPUs (AMD EPYC, Intel Xeon).", "r²SCAN relaxation in our DFT code, 127 runs (167 atoms): 148 to 1,973 s each on 16 vCPUs (AMD EPYC, Intel Xeon).", "HSE06 single point in our DFT code, 4 runs (167 atoms): 492 to 807 s each on 16 vCPUs (AMD EPYC)."]}